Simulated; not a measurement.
{"formula": "Cu3Zn2", "space_group": "Fdd2", "property": "plasma frequency and Fermi velocity", "method": {"name": "r²SCAN", "program": "The DFT code and BoltzTraP2 26.3.1", "known_error": "In our tests on 28 metals, its plasma frequencies missed the measured ones by 13% in the median and were mostly too high, most of all in the magnets Fe and FeSn, at 1.7 and 2.6 times the measured."}, "notes": ["BoltzTraP2 interpolated the bands from 828 irreducible k-points. The sums over the Fermi surface are at 300 K, without spin–orbit coupling. The plasma frequency is Drude's, unscreened. All electrons are taken to have one mean free path λ, which isn't calculated. Correlations that make electrons heavier are left out."], "values": {"plasma_frequency_eV": 7.08, "rms_fermi_velocity_1e5_m_per_s": 10.2, "resistivity_times_mean_free_path_1e-16_ohm_m2": 10.5, "lowest_plasma_frequency_eV": 6.54, "highest_plasma_frequency_eV": 7.37, "resistivity_times_mean_free_path_along_best_axis_1e-16_ohm_m2": 9.82, "resistivity_times_mean_free_path_along_worst_axis_1e-16_ohm_m2": 11.7}, "structure": {"cell": {"a": 8.595, "b": 12.268, "c": 4.663}, "sites": [["Cu", "8a", 0, 0, 0], ["Cu", "16b", 0.0424, 0.0992, 0.466], ["Zn", "16b", 0.0293, 0.2, 0.9326]], "relaxed_in": "r²SCAN", "starting_structure": "a calculated one from the Alexandria database"}, "ground_state": {"method": "r²SCAN", "program": "dft", "energy_above_hull_meV_per_atom": 16, "magnetic_order": "none"}, "notes_on_the_results": {"notes": ["The plasma frequency is 7.37 eV along b, 7.29 along a and 6.54 along c, with a root mean square of 7.08. On their own k-mesh, these sums have 0.23 states per eV and atom at the Fermi level.", "The resistivity times λ is 9.82 × 10⁻¹⁶ Ω m² along b, 10.3 along a and 11.7 along c, with a harmonic mean of 10.5."]}, "run_times": {"this_property": ["r²SCAN single point with band energies, 5 runs (10 atoms, 480 k-points): from 12 s (bands at 120 k-points) to 41 s (bands at 828 k-points) on 16 vCPUs (AMD EPYC), summing to 2.0 min.", "BoltzTraP2, band interpolation and Boltzmann transport, 3 runs (10 atoms, 6 bands): from 15 s (120 irreducible k-points) to 18 s (313 irreducible k-points) on 4 vCPUs (AMD EPYC), summing to 50 s.", "Together these used 36 vCPU-minutes."]}}